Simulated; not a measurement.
{"formula": "C18H26N2O14S2", "space_group": "P-1", "property": "band gap", "method": {"name": "HSE06, without phonons or spin–orbit coupling, but for the values that name the coupling", "program": "dft", "known_error": "In our tests on crystals of molecules or rare-gas atoms, HSE06's gap was 2 to 4.6 eV narrower than our G₀W₀'s and 3.8 narrower than one measured band gap, though 0.3 above one edge of absorption."}, "notes": ["HSE06's band edges were sought on its k-mesh, at points where the ground state's bands lie at or near their edges, and where its own levels pointed to a narrower gap. So a place that symmetry doesn't fix is usually taken from those bands, and is only rough.", "Coordinates of k are in the reciprocal axes of the conventional cell."], "values": {"band_gap_eV": 4.12, "gap_type": "indirect", "valence_top_at": "zone-boundary point k = (0.5, 0, −0.5)", "conduction_bottom_at": "zone-boundary point k = (0, 0.5, −0.5)", "least_direct_gap_eV": 4.18, "least_direct_gap_at": "near k = (0.22, 0.25, −0.5)", "band_gap_with_spin_orbit_eV": 4.12}, "structure": {"cell": {"a": 6.746, "b": 6.999, "c": 12.548, "alpha": 97.59, "beta": 93.62, "gamma": 109.96}, "sites": [["C", "2i", 0.0606, 0.3573, 0.0562], ["C", "2i", 0.0746, 0.7552, 0.4948], ["C", "2i", 0.0805, 0.1352, 0.3142], ["C", "2i", 0.0868, 0.7149, 0.0482], ["C", "2i", 0.138, 0.9152, 0.6818], ["C", "2i", 0.1462, 0.2996, 0.501], ["C", "2i", 0.1563, 0.7028, 0.3936], ["C", "2i", 0.2141, 0.8603, 0.5873], ["C", "2i", 0.2217, 0.2434, 0.4047], ["H", "2i", 0.0258, 0.6448, 0.8731], ["H", "2i", 0, 0.7173, 0.1184], ["H", "2i", 0.1398, 0.0907, 0.2402], ["H", "2i", 0.1569, 0.2612, 0.0609], ["H", "2i", 0.2005, 0.8687, 0.048], ["H", "2i", 0.1997, 0.4218, 0.6468], ["H", "2i", 0.3036, 0.5801, 0.996], ["H", "2i", 0.307, 0.6236, 0.1305], ["H", "2i", 0.3826, 0.8992, 0.5837], ["H", "2i", 0.3916, 0.2893, 0.4029], ["H", "2i", 0.4198, 0.727, 0.334], ["H", "2i", 0.4146, 0.4848, 0.8407], ["H", "2i", 0.4493, 0.7227, 0.8563], ["O", "2i", 0.0413, 0.6195, 0.3074], ["O", "2i", 0.2117, 0.0531, 0.8889], ["O", "2i", 0.2849, 0.4069, 0.5868], ["O", "2i", 0.3639, 0.754, 0.4037], ["O", "2i", 0.4452, 0.6082, 0.8945], ["O", "2i", 0.4389, 0.2586, 0.7715], ["O", "2i", 0.4778, 0.9403, 0.8004], ["N", "2i", 0.2063, 0.5733, 0.0594], ["S", "2i", 0.3256, 0.047, 0.7953]], "relaxed_in": "r²SCAN+rVV10", "starting_structure": "a measured one from the Crystallography Open Database"}, "ground_state": {"method": "r²SCAN+rVV10", "program": "dft", "energy_above_hull_meV_per_atom": 155, "band_gap_eV": 3.3, "magnetic_order": "none"}, "notes_on_the_results": {"notes": ["Spin–orbit coupling doesn't change the gap in r²SCAN on this structure, and so is taken not to change HSE06's.", "The remaining notes are on the crystal's structure and ground state.", "Its volume ends 5% smaller than in the measured structure from which it began. The calculation leaves out thermal and zero-point expansion."]}, "run_times": {"this_property": ["HSE06 single point with band energies (62 atoms, 12 k-points, bands at 7 k-points): 49 s on 16 vCPUs (Intel Xeon).", "r²SCAN single point, 2 runs (62 atoms): 5 s (18 k-points) and 15 s (90 k-points) on 16 vCPUs (AMD EPYC).", "r²SCAN single point with band energies, 2 runs (62 atoms, 18 k-points): 11 s (bands at 44 k-points) and 53 s (bands at 90 k-points) on 16 vCPUs.", "r²SCAN+SOC single point with band energies (62 atoms, 18 k-points, with a search for the band edges over many further k-points): 35 s on 16 vCPUs (Intel Xeon).", "Together these used 45 vCPU-minutes.", "Of these, the runs added for a study of the band edges with spin–orbit coupling (methods run: r²SCAN, r²SCAN+SOC) used 32 vCPU-minutes.", "A calculation may also rest on runs that weren't added for it."]}}